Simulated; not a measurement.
{"formula": "Mn2RuN", "space_group": "R3m", "property": "magnetic moments under pressure", "method": {"name": "r²SCAN, from cells of slightly less and more volume with the shape and atoms relaxed, at 0 K", "program": "dft", "known_error": "In our tests of r²SCAN on three strongly magnetic metals, the net moment's fall with pressure was within 12% of the measured one in two of them, but three times too small in YFe₂, and in 29 crystals whose d ln m/d ln V was 1 or more, another meta-GGA found no magnetic order in half, and typically differed by a factor of two in the rest."}, "notes": ["r²SCAN can give V, Cr or Mn moments that are too large, or that the real metal lacks, and may then make it far too soft. In one test, on ten metals in which a third or more of the atoms were of those elements and had at least 1 μB, three bulk moduli were 24 to 43% below the measured ones, and the rest within 18%.", "The remaining notes are on the crystal's structure and ground state.", "r²SCAN can give a metal moments that are too large, or that the real one lacks, and can choose the wrong order.", "r²SCAN's large moments on Mn made several metals' volumes over 5% too large in our tests."], "caution": "The crystal's structure or ground state is in some doubt; see the notes after the results.", "values": {"log_moment_slope_with_log_volume": 1.43, "hydrostatic_bulk_modulus_GPa": 167}, "structure": {"cell": {"a": 2.806, "c": 19.698}, "sites": [["Mn", "3a", 0, 0, 0], ["Mn", "3a", 0, 0, 0.2112], ["Ru", "3a", 0, 0, 0.4401], ["N", "3a", 0, 0, 0.6046]], "relaxed_in": "r²SCAN", "starting_structure": "a calculated one from the Alexandria database"}, "ground_state": {"method": "r²SCAN", "program": "dft", "energy_above_hull_meV_per_atom": 101, "magnetic_order": "antiferromagnetic"}, "notes_on_the_results": {"notes": ["With 2% less and more volume (steps of 0.02 in ln V), and the shape and atoms relaxed, in the same magnetic order, the pressure changes by +3.50 and −3.19 GPa, which is a bulk modulus of 167 GPa. Each 1% of volume changes a by 0.37% and c by 0.25%.", "The integral of the spin density's size, which is 1.83 μB per atom, changes by −2.90% when squeezed and by +2.82% when stretched, so d ln m/d ln V is 1.43.", "The remaining notes are on the crystal's structure and ground state.", "In its magnetic order, a distortion strains the crystal by up to 0.5% and shifts atoms by up to 0.05 Å, which is averaged out in the structure that is given."]}, "run_times": {"this_property": ["r²SCAN relaxation in a fixed cell, 7 runs (8 atoms, 968 k-points, spin-polarised): from 26 s to 92 s (both of those: 4 steps) on 16 vCPUs, summing to 5.3 min."]}}